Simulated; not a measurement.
{"material": "A monolayer of SnSe, of SnS's type, at +2% biaxial strain", "series": ["A monolayer of SnSe: the biaxial strain changes"], "method": "Plane-wave PAW DFT in VASP, with static nuclei and a dipole correction, for a free-standing layer. It's relaxed in r²SCAN+rVV10 at 500 eV and 10×10 k-points, and everything is relaxed again in each of r²SCAN, PBEsol and LDA. In PBEsol and LDA, in which some of its forms have small gaps, the energies of its path and forms are instead from single points on those structures, with 20×20 k-points. The strain is from each method's own relaxed lattice (positive is tensile), and is held. No larger cell was tried, so an antipolar or other form could lie lower. HSE06 gives single points on the r²SCAN+rVV10 structures, at 350 eV and 8×8 k-points. The RPA is a single point on PBEsol's orbitals at the r²SCAN+rVV10 structures, at 350 eV and 6×6 k-points in a cell 14 Å high, extrapolated from a response of up to 150 eV, without its long-wave term. Levels are generalised Kohn–Sham ones, on the mesh and the lines of symmetry, or for HSE06 on its mesh and at the main method's edges and valleys. Spin–orbit coupling is left out unless it's named, and starts with spin were tried in r²SCAN+rVV10. The layer's type of structure is assumed, and it may never have been made in that form. The polar form is tested by shaking it and relaxing it again without symmetry, in one cell. A reversal is the same in every cell, on the polar form's lattice. Its path is a climbing-image elastic band without symmetry, by way of the lowest of several forms that lie midway between the polarities. Any other of those that lies under that band's top gets a band too, and the lowest top, to within 1%, is the barrier. It's tested for a lower way beside it, by its curvatures or, if it's a midway form, by a shake. HSE06's barrier, like the RPA's, is only the highest of its energies at the summits and wells of r²SCAN+rVV10's path, and not its own saddle's. Real layers switch by nuclei and moving walls, so the barrier gives no coercive field or Curie temperature. The FFT grids are set by hand, so that compared runs share them, and VASP warns wherever one is under its accurate size.", "definitions": "The layer has two puckered planes, in a rectangular cell of 4 atoms. Its polar shift is the metals' along x (armchair), against the chalcogens that they face across the layer. The polarisation is the dipole per area, from Berry phases on the straight way from no shift, and the effective charge is a metal's share of that dipole over the shift. The barrier is the top of the path over the polar form, with that form's lattice held.", "known_errors": ["Against measurements, r²SCAN+rVV10's mean absolute error, as a share of their mean, is 0.4% for lattice constants (16 values; 8% in changes between like cases, with 15 of 16 the right way; mark met); 21% for polar displacements in the types of NbOI₂ and CuInP₂S₆ (8 values, mostly too low; 33% in changes between like cases, with 5 of 5 the right way; mark missed); 5% for the metals' pairing in NbOI₂'s type (3 values, mostly too high; 16% in changes between like cases, with 3 of 3 the right way; mark met); and it's right on whether one cell is polar, antipolar or centred for 17 of 17 compounds (mark met). The marks are our own, and were set beforehand. Nearly all those measurements are of bulk crystals, and some at room temperature. They don't include the lattices of SnS, SnSe, GeS or GeSe, on which the methods differ far more.", "Polarisations and barriers weren't checked against measurements. In an early sample of these monolayers, r²SCAN+rVV10's barriers differ from the RPA's by 4.6% (4 cases, mostly above, and 8% at worst). A barrier depends steeply on the lattice. Repeats with other shakes and four times the search found no lower form, and moved the relaxed barriers by up to 0.2 meV a cell in SnS, GeSe and In₂Se₃, and 2.5 meV (0.9%) in CuInP₂S₆.", "In an early sample, Quantum ESPRESSO differs from VASP by 0.1% (2 cases, mostly below, and 0.8% at worst) in the polarisation, and 3.0% (2 cases, and 47% at worst) in the barrier. Each such percentage is the sum of the differences' sizes over the sum of the values'. A later case can differ by more than the sample's worst.", "Band edges and gaps weren't checked against measurements. These methods' gaps, HSE06's included, are usually under a free layer's quasiparticle gap."], "verdict": {"r²SCAN+rVV10": "The polar form is a local minimum.", "r²SCAN": "The polar form is a local minimum.", "PBEsol": "The polar form is a local minimum.", "LDA": "The polar form is a local minimum.", "methods_agree_on_whether_it_has_a_stable_polar_form": "yes"}, "form_relaxed_from_a_polar_start": {"r²SCAN+rVV10": {"lattice_A": [4.571, 4.259], "thickness_A": 2.88, "polar_shift_A": 0.437}, "r²SCAN": {"lattice_A": [4.701, 4.241], "thickness_A": 2.89, "polar_shift_A": 0.514}, "PBEsol": {"lattice_A": [4.321, 4.322], "thickness_A": 2.68, "polar_shift_A": 0.193}, "LDA": {"lattice_A": [4.281, 4.282], "thickness_A": 2.68, "polar_shift_A": 0.182}, "r²SCAN+rVV10_bonds_A": ["Sn: 1 Se at 2.69, 2 Se at 2.83, 2 Se at 3.46"], "tension_along_x_and_y_N_per_m": {"r²SCAN+rVV10": [0.66, 1.09], "r²SCAN": [0.57, 1.0], "PBEsol": [0.99, 1.33], "LDA": [1.13, 1.45]}, "polarisation_pC_per_m": {"r²SCAN+rVV10": 325.0, "r²SCAN": 357.0, "PBEsol": 168.0, "LDA": 166.0, "HSE06": 321.0}, "effective_charge_e": {"r²SCAN+rVV10": 4.5, "r²SCAN": 4.3, "PBEsol": 5.1, "LDA": 5.2, "HSE06": 4.5}, "gap_eV": {"r²SCAN+rVV10": 1.58, "r²SCAN": 1.719, "PBEsol": 0.833, "PBEsol with spin–orbit coupling": 0.797, "LDA": 0.778, "HSE06": 1.828}, "valence_and_conduction_edges_against_the_vacuum_above_eV": {"r²SCAN+rVV10": [-4.86, -3.28], "r²SCAN": [-4.947, -3.228], "PBEsol": [-4.448, -3.615], "PBEsol with spin–orbit coupling": [-4.441, -3.644], "LDA": [-4.571, -3.794], "HSE06": [-4.98, -3.152]}, "their_places": {"r²SCAN+rVV10": ["0.78 of the way from Γ to X", "0.80 of the way from Γ to X"], "PBEsol with spin–orbit coupling": ["0.80 of the way from Γ to X", "0.80 of the way from Γ to X"], "HSE06": ["0.78 of the way from Γ to X", "0.80 of the way from Γ to X"]}}, "other_forms'_energies_on_that_lattice_meV_per_cell": {"with no polar shift": {"r²SCAN+rVV10": 132.0, "r²SCAN": 224.69, "PBEsol": 6.12, "LDA": 5.29, "HSE06": 117.91}, "with the shift turned along y": {"r²SCAN+rVV10": 102.37, "r²SCAN": 185.97, "PBEsol": "relaxes to the polar form", "LDA": "relaxes to the polar form"}, "with the cell's two metals shifted opposite ways": {"r²SCAN+rVV10": 80.83, "r²SCAN": 98.24, "PBEsol": "relaxes to no shift", "LDA": "relaxes to no shift"}, "relaxed from a start with the two planes slid opposite ways, and the metals close together between the chalcogens": {"r²SCAN+rVV10": 200.35, "r²SCAN": 151.75, "PBEsol": 310.11, "LDA": 329.3}}, "reversal_with_the_lattice_held": {"barrier_meV_per_cell": {"r²SCAN+rVV10": 95.97, "r²SCAN": 148.74, "PBEsol": 1.22, "LDA": 1.08, "HSE06": 85.07, "RPA@PBEsol": 89.24}, "methods_agree_that_the_top_is_above_the_polar_form": "yes", "route": {"r²SCAN+rVV10": "By the form with the cell's two metals shifted opposite ways, with a top on each side of that.", "r²SCAN": "By the form with the cell's two metals shifted opposite ways, with a top on each side of that.", "PBEsol": "By the form with the shift turned along y, with a top on each side of that.", "LDA": "By the form with the shift turned along y, with a top on each side of that."}, "r²SCAN+rVV10_path": {"note": "The second half is the first one's image.", "distance_over_all_atoms_A": [0.0, 0.14, 0.31, 0.51, 0.63, 0.8], "energy_meV_per_cell": [0.0, 16.7, 67.5, 96.0, 91.0, 80.8], "polar_shift_A": [0.44, 0.37, 0.26, 0.1, 0.05, 0.0], "bonds_at_the_top_A": ["Sn: 1 Se at 2.67, 1 Se at 2.88, 1 Se at 3.08, 1 Se at 3.19, 1 Se at 3.38", "Sn: 1 Se at 2.68, 1 Se at 2.85, 1 Se at 2.92, 1 Se at 3.36, 1 Se at 3.42"], "largest_force_left_at_the_top_eV_per_A": 0.013}}, "r²SCAN+rVV10_structure_relaxed_from_a_polar_start": {"cell_A": [[4.5709, 0.0, 0.0], [0.0, 4.2593, 0.0], [0.0, 0.0, 17.0]], "fractional_positions": {"Sn": "0.0932 0.0000 0.5848; 0.5932 0.5000 0.4152", "Se": "0.4975 0.5000 0.5715; 0.9975 0.0000 0.4285"}}, "run_times": ["r²SCAN+rVV10 relaxation in VASP, 9 runs (4 atoms): 306 to 572 s each on 16 vCPUs (AMD EPYC, Intel Xeon).", "r²SCAN+rVV10 single point and bands in VASP (4 atoms): 90 s on 32 vCPUs (AMD EPYC).", "r²SCAN+rVV10 elastic band in VASP (4 atoms): 1,690 s on 32 vCPUs (Intel Xeon).", "r²SCAN+rVV10 Berry phases in VASP (4 atoms): 380 s on 32 vCPUs (AMD EPYC).", "r²SCAN relaxation in VASP, 8 runs (4 atoms): 253 to 669 s each on 16 vCPUs (AMD EPYC, Intel Xeon).", "r²SCAN single point and bands in VASP (4 atoms): 129 s on 32 vCPUs (Intel Xeon).", "r²SCAN elastic band in VASP, 2 runs (4 atoms): 320 to 1,954 s each on 32 vCPUs (AMD EPYC, Intel Xeon).", "r²SCAN Berry phases in VASP (4 atoms): 311 s on 32 vCPUs (AMD EPYC).", "PBEsol relaxation in VASP, 6 runs (4 atoms): 84 to 457 s each on 8 vCPUs (AMD EPYC, Intel Xeon).", "PBEsol single point and bands in VASP (4 atoms): 83 s on 16 vCPUs (AMD EPYC).", "PBEsol single point and bands with spin–orbit coupling in VASP (4 atoms): 172 s on 32 vCPUs (AMD EPYC).", "PBEsol relaxation in VASP, 2 runs (4 atoms): 352 to 427 s each on 16 vCPUs (AMD EPYC, Intel Xeon).", "PBEsol elastic band in VASP (4 atoms): 545 s on 32 vCPUs (AMD EPYC).", "PBEsol Berry phases in VASP (4 atoms): 292 s on 16 vCPUs (AMD EPYC).", "PBEsol single points in VASP, 5 runs (4 atoms): 65 to 104 s each on 16 vCPUs (AMD EPYC, Intel Xeon).", "PBEsol single points in VASP, 5 runs (4 atoms): 84 to 175 s each on 32 vCPUs (AMD EPYC).", "LDA relaxation in VASP, 6 runs (4 atoms): 84 to 370 s each on 8 vCPUs (AMD EPYC, Intel Xeon).", "LDA single point and bands in VASP (4 atoms): 63 s on 16 vCPUs (AMD EPYC).", "LDA relaxation in VASP, 2 runs (4 atoms): 329 to 374 s each on 16 vCPUs (AMD EPYC).", "LDA elastic band in VASP (4 atoms): 617 s on 32 vCPUs (AMD EPYC).", "LDA Berry phases in VASP (4 atoms): 255 s on 16 vCPUs (AMD EPYC).", "LDA single points in VASP, 5 runs (4 atoms): 76 to 91 s each on 16 vCPUs (AMD EPYC, Intel Xeon).", "LDA single points in VASP, 5 runs (4 atoms): 65 to 110 s each on 32 vCPUs (AMD EPYC, Intel Xeon).", "HSE06 single point in VASP, 4 runs (4 atoms): 525 to 839 s each on 32 vCPUs (AMD EPYC, Intel Xeon).", "r²SCAN+rVV10 single points with spin in VASP, 2 runs (4 atoms): 438 to 728 s each on 16 vCPUs (AMD EPYC).", "HSE06 Berry phases in VASP (4 atoms): 1,413 s on 16 vCPUs (AMD EPYC).", "RPA single point on PBEsol's orbitals in VASP, 3 runs (4 atoms): 5,832 to 8,193 s each on 32 vCPUs (AMD EPYC).", "r²SCAN+rVV10 single points in VASP (4 atoms): 219 s on 8 vCPUs (AMD EPYC)."]}